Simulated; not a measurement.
{"material": "amorphous Be₀.₆Ti₀.₄O₁.₄ on 4H-SiC", "family": "amorphous insulators on GaN and silicon carbide", "design": {"channel": "4H-SiC", "host": "Be", "guest": "Ti", "share": 0.4, "nitrogen": 0}, "what": "one periodic stack of amorphous Be₀.₆Ti₀.₄O₁.₄ and 4H-SiC(0001), with two interfaces", "formula": "Be29Ti19C120H24O79Si120", "method": "Quenched from the melt with the learned potential PET-MAD, and partly relaxed in r²SCAN with the channel's inner planes held. The barriers use this stack's line-up, HSE06 edges for the channel, and dielectric-dependent PBE0 edges for the vibrating glass. The channel is two mirrored halves, whose backs are capped with hydrogen and face each other across a gap.", "check_against_measurements": {"summary": "Barriers for holes were compared with 18 photoemission values from three groups, mostly of simple oxides on GaN. A change of insulator within one group's values was 0.63 eV off, against 1.03 eV for predicting no change, but among the metal oxides alone it was hardly better than predicting no change. Barriers for electrons failed the same check (1.6 eV off, no better than no change), and oxynitrides, the interface's own dipole and the other properties are unchecked.", "properties": {"barrier for holes": {"bar": "missed, with an error in a change of 0.63 eV, where 0.5 was allowed and predicting no change gives 1.03", "least_change_taken_as_resolved": "0.65 eV"}}, "failed": {"barrier for electrons": "an error in a change of 1.63 eV, against a bar of 0.50 and 1.60 for predicting no change"}}, "known_limit": "Against 12 measured cases on GaN and SiC, ten of this method's conduction edges were within about 0.8 eV, as often high as low. MgO's was about 3 eV too low, and that of an oxide of Al and Ti 1.5 eV too high. So a change in the barrier for electrons between insulators was no better than predicting none.", "caveats": ["By our own rule, a cell is partly crystallised if its cations' strongest Bragg peak is over half a perfect crystal's. Glassy ones have 0.15 to 0.4 of it, and some lie between.", "The hybrid's gaps of these glasses can miss those of real films by about 2 eV either way. Silica's is 9.9 eV against a measured 8.9 (Afanas'ev and Stesmans, 2000), and MgO's barriers on GaN are 2.3 eV for holes and 0.1 for electrons, against a measured 1.2 and 2.8 (Supardan and colleagues, 2019)."], "quench_ps": 14.4, "partly_crystallised": false, "strongest_bragg_peak_of_the_cations": 0.236, "barriers_ev": {"electrons": 0.104, "holes": 2.021}, "r2scan_gap_at_one_k_point_ev": 1.203, "largest_force_left_ev_angstrom": 0.079, "structure_from_learned_potential": {"lattice_angstrom": [[9.228, 5.328, 0.0], [-9.228, 5.328, 0.0], [0.0, 0.0, 43.848]], "sites_fractional": [["Si", 0.0069, 0.5017, 0.6255], ["Si", 0.1608, 0.8296, 0.6215], ["Si", 0.0011, 0.9968, 0.6257], ["Si", 0.1666, 0.3334, 0.6222], ["Si", 0.3335, 0.6662, 0.6235], ["Si", 0.3355, 0.1659, 0.6249], ["Si", 0.4941, 0.4925, 0.6261], ["Si", 0.6676, 0.8321, 0.6233], ["Si", 0.4918, 0.9928, 0.6254], ["Si", 0.6724, 0.3319, 0.6269], ["Si", 0.8354, 0.6682, 0.6265], ["Si", 0.8328, 0.1634, 0.6243], ["C", 0.1678, 0.6655, 0.6091], ["C", 0.3309, 0.9983, 0.61], ["C", 0.1679, 0.1658, 0.6111], ["C", 0.3343, 0.5006, 0.6096], ["C", 0.4995, 0.8324, 0.6105], ["C", 0.5042, 0.3317, 0.6115], ["C", 0.664, 0.6613, 0.612], ["C", 0.8359, 0.9993, 0.6106], ["C", 0.6629, 0.1611, 0.6118], ["C", 0.8373, 0.5, 0.6125], ["C", 0.997, 0.8327, 0.6089], ["C", 0.9983, 0.3325, 0.6103], ["Si", 0.1663, 0.6658, 0.5668], ["Si", 0.3332, 0.0003, 0.5672], ["Si", 0.1668, 0.166, 0.5676], ["Si", 0.334, 0.5005, 0.567], ["Si", 0.4997, 0.8334, 0.5673], ["Si", 0.5012, 0.3333, 0.5681], ["Si", 0.6661, 0.6651, 0.5682], ["Si", 0.8342, 0.9999, 0.5675], ["Si", 0.6654, 0.1656, 0.5681], ["Si", 0.8341, 0.5002, 0.5685], ["Si", 0.999, 0.8332, 0.567], ["Si", 0.9993, 0.3336, 0.5673], ["C", 0.1667, 0.5, 0.5533], ["C", 0.3333, 0.8333, 0.5533], ["C", 0.1667, 1.0, 0.5533], ["C", 0.3333, 0.3333, 0.5533], ["C", 0.5, 0.6667, 0.5533], ["C", 0.5, 0.1667, 0.5533], ["C", 0.6667, 0.5, 0.5533], ["C", 0.8333, 0.8333, 0.5533], ["C", 0.6667, 1.0, 0.5533], ["C", 0.8333, 0.3333, 0.5533], ["C", 0.0, 0.6667, 0.5533], ["C", 0.0, 0.1667, 0.5533], ["Si", 0.1667, 0.5, 0.5101], ["Si", 0.3333, 0.8333, 0.5101], ["Si", 0.1667, 1.0, 0.5101], ["Si", 0.3333, 0.3333, 0.5101], ["Si", 0.5, 0.6667, 0.5101], ["Si", 0.5, 0.1667, 0.5101], ["Si", 0.6667, 0.5, 0.5101], ["Si", 0.8333, 0.8333, 0.5101], ["Si", 0.6667, 1.0, 0.5101], ["Si", 0.8333, 0.3333, 0.5101], ["Si", 0.0, 0.6667, 0.5101], ["Si", 0.0, 0.1667, 0.5101], ["C", 0.1667, 0.6667, 0.4958], ["C", 0.3333, 0.0, 0.4958], ["C", 0.1667, 0.1667, 0.4958], ["C", 0.3333, 0.5, 0.4958], ["C", 0.5, 0.8333, 0.4958], ["C", 0.5, 0.3333, 0.4958], ["C", 0.6667, 0.6667, 0.4958], ["C", 0.8333, 0.0, 0.4958], ["C", 0.6667, 0.1667, 0.4958], ["C", 0.8333, 0.5, 0.4958], ["C", 0.0, 0.8333, 0.4958], ["C", 0.0, 0.3333, 0.4958], ["Si", 0.1667, 0.6667, 0.4527], ["Si", 0.3333, 0.0, 0.4527], ["Si", 0.1667, 0.1667, 0.4527], ["Si", 0.3333, 0.5, 0.4527], ["Si", 0.5, 0.8333, 0.4527], ["Si", 0.5, 0.3333, 0.4527], ["Si", 0.6667, 0.6667, 0.4527], ["Si", 0.8333, 0.0, 0.4527], ["Si", 0.6667, 0.1667, 0.4527], ["Si", 0.8333, 0.5, 0.4527], ["Si", 0.0, 0.8333, 0.4527], ["Si", 0.0, 0.3333, 0.4527], ["C", 1.0, 0.5, 0.4385], ["C", 0.1667, 0.8333, 0.4385], ["C", 0.0, 0.0, 0.4385], ["C", 0.1667, 0.3333, 0.4385], ["C", 0.3333, 0.6667, 0.4385], ["C", 0.3333, 0.1667, 0.4385], ["C", 0.5, 0.5, 0.4385], ["C", 0.6667, 0.8333, 0.4385], ["C", 0.5, 1.0, 0.4385], ["C", 0.6667, 0.3333, 0.4385], ["C", 0.8333, 0.6667, 0.4385], ["C", 0.8333, 0.1667, 0.4385], ["Si", 1.0, 0.5, 0.3953], ["Si", 0.1667, 0.8333, 0.3953], ["Si", 0.0, 0.0, 0.3953], ["Si", 0.1667, 0.3333, 0.3953], ["Si", 0.3333, 0.6667, 0.3953], ["Si", 0.3333, 0.1667, 0.3953], ["Si", 0.5, 0.5, 0.3953], ["Si", 0.6667, 0.8333, 0.3953], ["Si", 0.5, 1.0, 0.3953], ["Si", 0.6667, 0.3333, 0.3953], ["Si", 0.8333, 0.6667, 0.3953], ["Si", 0.8333, 0.1667, 0.3953], ["C", 0.1667, 0.6667, 0.3809], ["C", 0.3333, 0.0, 0.3809], ["C", 0.1667, 0.1667, 0.3809], ["C", 0.3333, 0.5, 0.3809], ["C", 0.5, 0.8333, 0.3809], ["C", 0.5, 0.3333, 0.3809], ["C", 0.6667, 0.6667, 0.3809], ["C", 0.8333, 0.0, 0.3809], ["C", 0.6667, 0.1667, 0.3809], ["C", 0.8333, 0.5, 0.3809], ["C", 0.0, 0.8333, 0.3809], ["C", 0.0, 0.3333, 0.3809], ["H", 0.1667, 0.6667, 0.3565], ["H", 0.3333, 0.0, 0.3565], ["H", 0.1667, 0.1667, 0.3565], ["H", 0.3333, 0.5, 0.3565], ["H", 0.5, 0.8333, 0.3565], ["H", 0.5, 0.3333, 0.3565], ["H", 0.6667, 0.6667, 0.3565], ["H", 0.8333, 0.0, 0.3565], ["H", 0.6667, 0.1667, 0.3565], ["H", 0.8333, 0.5, 0.3565], ["H", 0.0, 0.8333, 0.3565], ["H", 0.0, 0.3333, 0.3565], ["Si", 0.0031, 0.5062, 0.9993], ["Si", 0.168, 0.8342, 0.0011], ["Si", 0.0058, 0.0048, 0.9997], ["Si", 0.174, 0.3409, 0.9983], ["Si", 0.3332, 0.6697, 0.0034], ["Si", 0.3349, 0.1684, 0.0005], ["Si", 0.505, 0.5082, 0.0014], ["Si", 0.6645, 0.841, 0.9992], ["Si", 0.4958, 0.9987, 0.9989], ["Si", 0.6677, 0.3463, 0.9958], ["Si", 0.838, 0.6789, 0.0002], ["Si", 0.8352, 0.1747, 0.9968], ["C", 0.1672, 0.6694, 0.0158], ["C", 0.3329, 0.0018, 0.015], ["C", 0.1693, 0.1729, 0.0137], ["C", 0.3362, 0.5033, 0.015], ["C", 0.5004, 0.837, 0.016], ["C", 0.5014, 0.3385, 0.0135], ["C", 0.6696, 0.6749, 0.0145], ["C", 0.8359, 0.0062, 0.0123], ["C", 0.6659, 0.1736, 0.0109], ["C", 0.8344, 0.5066, 0.013], ["C", 0.0034, 0.8384, 0.0152], ["C", 0.0038, 0.3379, 0.0126], ["Si", 0.1664, 0.6672, 0.0581], ["Si", 0.3335, 0.0, 0.0576], ["Si", 0.1669, 0.1678, 0.057], ["Si", 0.3336, 0.4999, 0.0578], ["Si", 0.5005, 0.8343, 0.058], ["Si", 0.5008, 0.3341, 0.057], ["Si", 0.6672, 0.6684, 0.0575], ["Si", 0.8336, 0.0013, 0.0564], ["Si", 0.6667, 0.1686, 0.0557], ["Si", 0.8331, 0.5007, 0.0565], ["Si", 0.0004, 0.8339, 0.0577], ["Si", 0.0006, 0.3337, 0.0564], ["C", 0.1667, 0.5, 0.0717], ["C", 0.3333, 0.8333, 0.0717], ["C", 0.1667, 1.0, 0.0717], ["C", 0.3333, 0.3333, 0.0717], ["C", 0.5, 0.6667, 0.0717], ["C", 0.5, 0.1667, 0.0717], ["C", 0.6667, 0.5, 0.0717], ["C", 0.8333, 0.8333, 0.0717], ["C", 0.6667, 1.0, 0.0717], ["C", 0.8333, 0.3333, 0.0717], ["C", 0.0, 0.6667, 0.0717], ["C", 0.0, 0.1667, 0.0717], ["Si", 0.1667, 0.5, 0.1148], ["Si", 0.3333, 0.8333, 0.1148], ["Si", 0.1667, 1.0, 0.1148], ["Si", 0.3333, 0.3333, 0.1148], ["Si", 0.5, 0.6667, 0.1148], ["Si", 0.5, 0.1667, 0.1148], ["Si", 0.6667, 0.5, 0.1148], ["Si", 0.8333, 0.8333, 0.1148], ["Si", 0.6667, 1.0, 0.1148], ["Si", 0.8333, 0.3333, 0.1148], ["Si", 0.0, 0.6667, 0.1148], ["Si", 0.0, 0.1667, 0.1148], ["C", 0.1667, 0.6667, 0.1292], ["C", 0.3333, 0.0, 0.1292], ["C", 0.1667, 0.1667, 0.1292], ["C", 0.3333, 0.5, 0.1292], ["C", 0.5, 0.8333, 0.1292], ["C", 0.5, 0.3333, 0.1292], ["C", 0.6667, 0.6667, 0.1292], ["C", 0.8333, 0.0, 0.1292], ["C", 0.6667, 0.1667, 0.1292], ["C", 0.8333, 0.5, 0.1292], ["C", 0.0, 0.8333, 0.1292], ["C", 0.0, 0.3333, 0.1292], ["Si", 0.1667, 0.6667, 0.1723], ["Si", 0.3333, 0.0, 0.1723], ["Si", 0.1667, 0.1667, 0.1723], ["Si", 0.3333, 0.5, 0.1723], ["Si", 0.5, 0.8333, 0.1723], ["Si", 0.5, 0.3333, 0.1723], ["Si", 0.6667, 0.6667, 0.1723], ["Si", 0.8333, 0.0, 0.1723], ["Si", 0.6667, 0.1667, 0.1723], ["Si", 0.8333, 0.5, 0.1723], ["Si", 0.0, 0.8333, 0.1723], ["Si", 0.0, 0.3333, 0.1723], ["C", 1.0, 0.5, 0.1865], ["C", 0.1667, 0.8333, 0.1865], ["C", 0.0, 0.0, 0.1865], ["C", 0.1667, 0.3333, 0.1865], ["C", 0.3333, 0.6667, 0.1865], ["C", 0.3333, 0.1667, 0.1865], ["C", 0.5, 0.5, 0.1865], ["C", 0.6667, 0.8333, 0.1865], ["C", 0.5, 1.0, 0.1865], ["C", 0.6667, 0.3333, 0.1865], ["C", 0.8333, 0.6667, 0.1865], ["C", 0.8333, 0.1667, 0.1865], ["Si", 1.0, 0.5, 0.2297], ["Si", 0.1667, 0.8333, 0.2297], ["Si", 0.0, 0.0, 0.2297], ["Si", 0.1667, 0.3333, 0.2297], ["Si", 0.3333, 0.6667, 0.2297], ["Si", 0.3333, 0.1667, 0.2297], ["Si", 0.5, 0.5, 0.2297], ["Si", 0.6667, 0.8333, 0.2297], ["Si", 0.5, 1.0, 0.2297], ["Si", 0.6667, 0.3333, 0.2297], ["Si", 0.8333, 0.6667, 0.2297], ["Si", 0.8333, 0.1667, 0.2297], ["C", 0.1667, 0.6667, 0.2441], ["C", 0.3333, 0.0, 0.2441], ["C", 0.1667, 0.1667, 0.2441], ["C", 0.3333, 0.5, 0.2441], ["C", 0.5, 0.8333, 0.2441], ["C", 0.5, 0.3333, 0.2441], ["C", 0.6667, 0.6667, 0.2441], ["C", 0.8333, 0.0, 0.2441], ["C", 0.6667, 0.1667, 0.2441], ["C", 0.8333, 0.5, 0.2441], ["C", 0.0, 0.8333, 0.2441], ["C", 0.0, 0.3333, 0.2441], ["H", 0.1667, 0.6667, 0.2685], ["H", 0.3333, 0.0, 0.2685], ["H", 0.1667, 0.1667, 0.2685], ["H", 0.3333, 0.5, 0.2685], ["H", 0.5, 0.8333, 0.2685], ["H", 0.5, 0.3333, 0.2685], ["H", 0.6667, 0.6667, 0.2685], ["H", 0.8333, 0.0, 0.2685], ["H", 0.6667, 0.1667, 0.2685], ["H", 0.8333, 0.5, 0.2685], ["H", 0.0, 0.8333, 0.2685], ["H", 0.0, 0.3333, 0.2685], ["O", 0.8567, 0.968, 0.7159], ["O", 0.5108, 0.8338, 0.7115], ["O", 0.3337, 0.1506, 0.9638], ["O", 0.4527, 0.9701, 0.6631], ["O", 0.0662, 0.317, 0.827], ["O", 0.2158, 0.1537, 0.9116], ["Be", 0.4067, 0.7282, 0.8324], ["Ti", 0.8475, 0.2267, 0.9177], ["O", 0.6353, 0.8434, 0.9625], ["Be", 0.5422, 0.2303, 0.8663], ["Be", 0.5001, 0.5259, 0.8241], ["O", 0.9186, 0.8977, 0.7704], ["Be", 0.6626, 0.7734, 0.8486], ["O", 0.3727, 0.054, 0.7135], ["O", 0.69, 0.3176, 0.8473], ["O", 0.0473, 0.5178, 0.6638], ["Be", 0.3918, 0.0656, 0.6787], ["O", 0.6544, 0.8942, 0.8703], ["O", 0.2102, 0.0366, 0.7571], ["O", 0.0222, 0.9923, 0.9631], ["Be", 0.9313, 0.1841, 0.8447], ["O", 0.2513, 0.8978, 0.8127], ["O", 0.5335, 0.1719, 0.765], ["Be", 0.6758, 0.9519, 0.8042], ["O", 0.6594, 0.1292, 0.7132], ["O", 0.7893, 0.7528, 0.8644], ["O", 0.0418, 0.88, 0.9157], ["O", 0.0119, 0.0984, 0.8584], ["O", 0.4721, 0.7273, 0.9192], ["Be", 0.0497, 0.4129, 0.8029], ["O", 0.1598, 0.8194, 0.9633], ["Ti", 0.799, 0.4869, 0.8315], ["O", 0.8412, 0.1928, 0.96], ["O", 0.3408, 0.1612, 0.6625], ["O", 0.3015, 0.7815, 0.8582], ["Be", 0.4064, 0.7529, 0.7405], ["Ti", 0.1937, 0.8146, 0.8848], ["Ti", 0.0864, 0.3125, 0.7369], ["O", 0.0861, 0.6468, 0.9099], ["O", 0.8573, 0.6913, 0.6627], ["O", 0.667, 0.8431, 0.6601], ["Be", 0.3959, 0.9327, 0.8337], ["O", 0.3885, 0.8754, 0.755], ["Be", 0.3693, 0.2915, 0.8931], ["Be", 0.8632, 0.001, 0.7533], ["O", 0.6981, 0.5489, 0.914], ["O", 0.7029, 0.9884, 0.7659], ["O", 0.0161, 0.1481, 0.7604], ["Be", 0.0026, 0.8245, 0.6739], ["O", 0.0564, 0.8784, 0.7085], ["Ti", 0.3047, 0.3364, 0.6899], ["O", 0.1718, 0.3507, 0.6592], ["Be", 0.0193, 0.0167, 0.7001], ["O", 0.9472, 0.7281, 0.8163], ["Be", 0.767, 0.6307, 0.8856], ["Be", 0.299, 0.5358, 0.785], ["O", 0.3307, 0.2851, 0.8573], ["Be", 0.4715, 0.8199, 0.9542], ["Ti", 0.5275, 0.5513, 0.7432], ["Be", 0.69, 0.5518, 0.949], ["O", 0.4694, 0.959, 0.9632], ["O", 0.8474, 0.2065, 0.8728], ["Be", 0.0765, 0.0442, 0.7756], ["O", 0.2685, 0.6432, 0.8065], ["Be", 0.931, 0.5324, 0.8984], ["O", 0.6953, 0.3258, 0.6641], ["Ti", 0.6811, 0.8348, 0.7], ["O", 0.139, 0.81, 0.6585], ["Be", 0.1812, 0.2821, 0.9277], ["Ti", 0.1315, 0.7041, 0.8007], ["Ti", 0.3881, 0.5472, 0.9391], ["Ti", 0.019, 0.0461, 0.896], ["Be", 0.6576, 0.3793, 0.9174], ["O", 0.8301, 0.6975, 0.9625], ["O", 0.2468, 0.4586, 0.7081], ["O", 0.415, 0.6278, 0.7572], ["Ti", 0.1875, 0.8643, 0.7325], ["O", 0.485, 0.0726, 0.8548], ["O", 0.4555, 0.4588, 0.6623], ["O", 0.8875, 0.5934, 0.8693], ["O", 0.2403, 0.7573, 0.7047], ["Ti", 0.2145, 0.2681, 0.8277], ["O", 0.9468, 0.3284, 0.7183], ["Be", 0.1654, 0.966, 0.8269], ["O", 0.0056, 0.9788, 0.6627], ["O", 0.1354, 0.4306, 0.7709], ["Ti", 0.6648, 0.0689, 0.8563], ["O", 0.3176, 0.667, 0.6618], ["O", 0.8193, 0.3829, 0.9115], ["O", 0.3315, 0.4152, 0.9101], ["O", 0.6155, 0.6491, 0.7099], ["O", 0.2105, 0.3638, 0.9609], ["O", 0.0184, 0.5256, 0.963], ["O", 0.6668, 0.3893, 0.9593], ["O", 0.3353, 0.6667, 0.9656], ["Ti", 0.2209, 0.0021, 0.9368], ["Ti", 0.3873, 0.1724, 0.7446], ["Be", 0.9197, 0.8551, 0.942], ["O", 0.1526, 0.0879, 0.8093], ["Be", 0.1518, 0.6866, 0.6748], ["O", 0.8378, 0.9155, 0.9181], ["O", 0.8376, 0.1679, 0.6617], ["O", 0.4962, 0.6491, 0.8412], ["O", 0.1016, 0.894, 0.8591], ["O", 0.3177, 0.9521, 0.9101], ["Be", 0.9367, 0.7676, 0.8523], ["Be", 0.3945, 0.8168, 0.6856], ["Be", 0.0958, 0.6655, 0.9458], ["O", 0.967, 0.499, 0.8094], ["O", 0.781, 0.0977, 0.8232], ["O", 0.3556, 0.43, 0.8031], ["O", 0.425, 0.3533, 0.7286], ["O", 0.6826, 0.6068, 0.7653], ["O", 0.6642, 0.0616, 0.9119], ["O", 0.6585, 0.5324, 0.8211], ["Be", 0.1882, 0.4908, 0.676], ["O", 0.5163, 0.8995, 0.8204], ["O", 0.7211, 0.8316, 0.8131], ["Ti", 0.803, 0.7435, 0.7941], ["O", 0.1446, 0.1819, 0.7073], ["Ti", 0.6577, 0.8892, 0.9124], ["Ti", 0.5696, 0.0303, 0.7489], ["Ti", 0.7948, 0.2626, 0.6902], ["O", 0.0218, 0.2145, 0.9145], ["O", 0.0954, 0.7233, 0.7615], ["O", 0.5238, 0.5294, 0.9629], ["O", 0.5172, 0.2874, 0.8966]]}, "structure_after_r2scan": {"lattice_angstrom": [[9.228, 5.328, 0.0], [-9.228, 5.328, 0.0], [0.0, 0.0, 43.848]], "sites_fractional": [["Si", 0.0068, 0.5016, 0.6258], ["Si", 0.1603, 0.8291, 0.6218], ["Si", 0.9999, 0.9959, 0.6257], ["Si", 0.166, 0.3326, 0.6226], ["Si", 0.3344, 0.6645, 0.6239], ["Si", 0.3347, 0.1644, 0.6252], ["Si", 0.4934, 0.4909, 0.6264], ["Si", 0.6667, 0.8314, 0.6236], ["Si", 0.4905, 0.9906, 0.6256], ["Si", 0.672, 0.3306, 0.6273], ["Si", 0.8343, 0.6668, 0.6267], ["Si", 0.8323, 0.1623, 0.6244], ["C", 0.1686, 0.6655, 0.6096], ["C", 0.3302, 0.9972, 0.6102], ["C", 0.1671, 0.165, 0.6114], ["C", 0.3336, 0.4988, 0.6097], ["C", 0.4993, 0.8312, 0.6106], ["C", 0.5037, 0.3305, 0.6119], ["C", 0.6632, 0.6608, 0.6124], ["C", 0.8349, 0.9981, 0.6107], ["C", 0.6623, 0.16, 0.6121], ["C", 0.8365, 0.4992, 0.6127], ["C", 0.9965, 0.8317, 0.6091], ["C", 0.9979, 0.3318, 0.6106], ["Si", 0.1666, 0.6659, 0.567], ["Si", 0.333, 0.0, 0.5673], ["Si", 0.1666, 0.1658, 0.5678], ["Si", 0.334, 0.5003, 0.5672], ["Si", 0.4996, 0.8331, 0.5674], ["Si", 0.5013, 0.3331, 0.5683], ["Si", 0.6658, 0.6649, 0.5683], ["Si", 0.8341, 0.9997, 0.5676], ["Si", 0.6652, 0.1652, 0.5682], ["Si", 0.8341, 0.5, 0.5685], ["Si", 0.9988, 0.8331, 0.5671], ["Si", 0.9993, 0.3335, 0.5674], ["C", 0.1667, 0.5, 0.5533], ["C", 0.3333, 0.8333, 0.5533], ["C", 0.1667, 1.0, 0.5533], ["C", 0.3333, 0.3333, 0.5533], ["C", 0.5, 0.6667, 0.5533], ["C", 0.5, 0.1667, 0.5533], ["C", 0.6667, 0.5, 0.5533], ["C", 0.8333, 0.8333, 0.5533], ["C", 0.6667, 1.0, 0.5533], ["C", 0.8333, 0.3333, 0.5533], ["C", 0.0, 0.6667, 0.5533], ["C", 0.0, 0.1667, 0.5533], ["Si", 0.1667, 0.5, 0.5101], ["Si", 0.3333, 0.8333, 0.5101], ["Si", 0.1667, 1.0, 0.5101], ["Si", 0.3333, 0.3333, 0.5101], ["Si", 0.5, 0.6667, 0.5101], ["Si", 0.5, 0.1667, 0.5101], ["Si", 0.6667, 0.5, 0.5101], ["Si", 0.8333, 0.8333, 0.5101], ["Si", 0.6667, 1.0, 0.5101], ["Si", 0.8333, 0.3333, 0.5101], ["Si", 0.0, 0.6667, 0.5101], ["Si", 0.0, 0.1667, 0.5101], ["C", 0.1667, 0.6667, 0.4958], ["C", 0.3333, 0.0, 0.4958], ["C", 0.1667, 0.1667, 0.4958], ["C", 0.3333, 0.5, 0.4958], ["C", 0.5, 0.8333, 0.4958], ["C", 0.5, 0.3333, 0.4958], ["C", 0.6667, 0.6667, 0.4958], ["C", 0.8333, 0.0, 0.4958], ["C", 0.6667, 0.1667, 0.4958], ["C", 0.8333, 0.5, 0.4958], ["C", 0.0, 0.8333, 0.4958], ["C", 0.0, 0.3333, 0.4958], ["Si", 0.1667, 0.6667, 0.4527], ["Si", 0.3333, 0.0, 0.4527], ["Si", 0.1667, 0.1667, 0.4527], ["Si", 0.3333, 0.5, 0.4527], ["Si", 0.5, 0.8333, 0.4527], ["Si", 0.5, 0.3333, 0.4527], ["Si", 0.6667, 0.6667, 0.4527], ["Si", 0.8333, 0.0, 0.4527], ["Si", 0.6667, 0.1667, 0.4527], ["Si", 0.8333, 0.5, 0.4527], ["Si", 0.0, 0.8333, 0.4527], ["Si", 0.0, 0.3333, 0.4527], ["C", 1.0, 0.5, 0.4385], ["C", 0.1667, 0.8333, 0.4385], ["C", 0.0, 0.0, 0.4385], ["C", 0.1667, 0.3333, 0.4385], ["C", 0.3333, 0.6667, 0.4385], ["C", 0.3333, 0.1667, 0.4385], ["C", 0.5, 0.5, 0.4385], ["C", 0.6667, 0.8333, 0.4385], ["C", 0.5, 1.0, 0.4385], ["C", 0.6667, 0.3333, 0.4385], ["C", 0.8333, 0.6667, 0.4385], ["C", 0.8333, 0.1667, 0.4385], ["Si", 1.0, 0.5, 0.3953], ["Si", 0.1667, 0.8333, 0.3953], ["Si", 0.0, 0.0, 0.3953], ["Si", 0.1667, 0.3333, 0.3953], ["Si", 0.3333, 0.6667, 0.3953], ["Si", 0.3333, 0.1667, 0.3953], ["Si", 0.5, 0.5, 0.3953], ["Si", 0.6667, 0.8333, 0.3953], ["Si", 0.5, 1.0, 0.3953], ["Si", 0.6667, 0.3333, 0.3953], ["Si", 0.8333, 0.6667, 0.3953], ["Si", 0.8333, 0.1667, 0.3953], ["C", 0.1667, 0.6667, 0.3809], ["C", 0.3333, 0.0, 0.3809], ["C", 0.1667, 0.1667, 0.3809], ["C", 0.3333, 0.5, 0.3809], ["C", 0.5, 0.8333, 0.3809], ["C", 0.5, 0.3333, 0.3809], ["C", 0.6667, 0.6667, 0.3809], ["C", 0.8333, 0.0, 0.3809], ["C", 0.6667, 0.1667, 0.3809], ["C", 0.8333, 0.5, 0.3809], ["C", 0.0, 0.8333, 0.3809], ["C", 0.0, 0.3333, 0.3809], ["H", 0.1667, 0.6667, 0.3565], ["H", 0.3333, 0.0, 0.3565], ["H", 0.1667, 0.1667, 0.3565], ["H", 0.3333, 0.5, 0.3565], ["H", 0.5, 0.8333, 0.3565], ["H", 0.5, 0.3333, 0.3565], ["H", 0.6667, 0.6667, 0.3565], ["H", 0.8333, 0.0, 0.3565], ["H", 0.6667, 0.1667, 0.3565], ["H", 0.8333, 0.5, 0.3565], ["H", 0.0, 0.8333, 0.3565], ["H", 0.0, 0.3333, 0.3565], ["Si", 0.0009, 0.5031, 0.9998], ["Si", 0.1662, 0.8309, 0.0016], ["Si", 0.0047, 0.0013, 0.9997], ["Si", 0.1718, 0.3372, 0.9988], ["Si", 0.331, 0.666, 0.0037], ["Si", 0.3337, 0.1653, 0.0007], ["Si", 0.5032, 0.5052, 0.0017], ["Si", 0.6631, 0.8376, 0.9995], ["Si", 0.4939, 0.9952, 0.999], ["Si", 0.6662, 0.3427, 0.9964], ["Si", 0.8362, 0.6753, 0.0006], ["Si", 0.8336, 0.1713, 0.9973], ["C", 0.1657, 0.6665, 0.016], ["C", 0.3319, 0.9991, 0.0151], ["C", 0.168, 0.1697, 0.0137], ["C", 0.3347, 0.5004, 0.0151], ["C", 0.4991, 0.8341, 0.016], ["C", 0.4999, 0.3357, 0.0136], ["C", 0.6682, 0.6722, 0.0145], ["C", 0.8348, 0.0033, 0.0121], ["C", 0.6644, 0.1703, 0.0109], ["C", 0.8329, 0.5038, 0.0133], ["C", 0.0019, 0.8355, 0.0153], ["C", 0.002, 0.335, 0.0127], ["Si", 0.1663, 0.6668, 0.0582], ["Si", 0.3331, 0.9994, 0.0576], ["Si", 0.1665, 0.1672, 0.0571], ["Si", 0.3334, 0.4994, 0.0579], ["Si", 0.5001, 0.8337, 0.058], ["Si", 0.5003, 0.3335, 0.0571], ["Si", 0.6669, 0.6679, 0.0575], ["Si", 0.8335, 0.0006, 0.0564], ["Si", 0.6661, 0.1677, 0.0558], ["Si", 0.8328, 0.5002, 0.0567], ["Si", 0.0002, 0.8334, 0.0578], ["Si", 0.0003, 0.3331, 0.0565], ["C", 0.1667, 0.5, 0.0717], ["C", 0.3333, 0.8333, 0.0717], ["C", 0.1667, 1.0, 0.0717], ["C", 0.3333, 0.3333, 0.0717], ["C", 0.5, 0.6667, 0.0717], ["C", 0.5, 0.1667, 0.0717], ["C", 0.6667, 0.5, 0.0717], ["C", 0.8333, 0.8333, 0.0717], ["C", 0.6667, 1.0, 0.0717], ["C", 0.8333, 0.3333, 0.0717], ["C", 0.0, 0.6667, 0.0717], ["C", 0.0, 0.1667, 0.0717], ["Si", 0.1667, 0.5, 0.1148], ["Si", 0.3333, 0.8333, 0.1148], ["Si", 0.1667, 1.0, 0.1148], ["Si", 0.3333, 0.3333, 0.1148], ["Si", 0.5, 0.6667, 0.1148], ["Si", 0.5, 0.1667, 0.1148], ["Si", 0.6667, 0.5, 0.1148], ["Si", 0.8333, 0.8333, 0.1148], ["Si", 0.6667, 1.0, 0.1148], ["Si", 0.8333, 0.3333, 0.1148], ["Si", 0.0, 0.6667, 0.1148], ["Si", 0.0, 0.1667, 0.1148], ["C", 0.1667, 0.6667, 0.1292], ["C", 0.3333, 0.0, 0.1292], ["C", 0.1667, 0.1667, 0.1292], ["C", 0.3333, 0.5, 0.1292], ["C", 0.5, 0.8333, 0.1292], ["C", 0.5, 0.3333, 0.1292], ["C", 0.6667, 0.6667, 0.1292], ["C", 0.8333, 0.0, 0.1292], ["C", 0.6667, 0.1667, 0.1292], ["C", 0.8333, 0.5, 0.1292], ["C", 0.0, 0.8333, 0.1292], ["C", 0.0, 0.3333, 0.1292], ["Si", 0.1667, 0.6667, 0.1723], ["Si", 0.3333, 0.0, 0.1723], ["Si", 0.1667, 0.1667, 0.1723], ["Si", 0.3333, 0.5, 0.1723], ["Si", 0.5, 0.8333, 0.1723], ["Si", 0.5, 0.3333, 0.1723], ["Si", 0.6667, 0.6667, 0.1723], ["Si", 0.8333, 0.0, 0.1723], ["Si", 0.6667, 0.1667, 0.1723], ["Si", 0.8333, 0.5, 0.1723], ["Si", 0.0, 0.8333, 0.1723], ["Si", 0.0, 0.3333, 0.1723], ["C", 1.0, 0.5, 0.1865], ["C", 0.1667, 0.8333, 0.1865], ["C", 0.0, 0.0, 0.1865], ["C", 0.1667, 0.3333, 0.1865], ["C", 0.3333, 0.6667, 0.1865], ["C", 0.3333, 0.1667, 0.1865], ["C", 0.5, 0.5, 0.1865], ["C", 0.6667, 0.8333, 0.1865], ["C", 0.5, 1.0, 0.1865], ["C", 0.6667, 0.3333, 0.1865], ["C", 0.8333, 0.6667, 0.1865], ["C", 0.8333, 0.1667, 0.1865], ["Si", 1.0, 0.5, 0.2297], ["Si", 0.1667, 0.8333, 0.2297], ["Si", 0.0, 0.0, 0.2297], ["Si", 0.1667, 0.3333, 0.2297], ["Si", 0.3333, 0.6667, 0.2297], ["Si", 0.3333, 0.1667, 0.2297], ["Si", 0.5, 0.5, 0.2297], ["Si", 0.6667, 0.8333, 0.2297], ["Si", 0.5, 1.0, 0.2297], ["Si", 0.6667, 0.3333, 0.2297], ["Si", 0.8333, 0.6667, 0.2297], ["Si", 0.8333, 0.1667, 0.2297], ["C", 0.1667, 0.6667, 0.2441], ["C", 0.3333, 0.0, 0.2441], ["C", 0.1667, 0.1667, 0.2441], ["C", 0.3333, 0.5, 0.2441], ["C", 0.5, 0.8333, 0.2441], ["C", 0.5, 0.3333, 0.2441], ["C", 0.6667, 0.6667, 0.2441], ["C", 0.8333, 0.0, 0.2441], ["C", 0.6667, 0.1667, 0.2441], ["C", 0.8333, 0.5, 0.2441], ["C", 0.0, 0.8333, 0.2441], ["C", 0.0, 0.3333, 0.2441], ["H", 0.1667, 0.6667, 0.2685], ["H", 0.3333, 0.0, 0.2685], ["H", 0.1667, 0.1667, 0.2685], ["H", 0.3333, 0.5, 0.2685], ["H", 0.5, 0.8333, 0.2685], ["H", 0.5, 0.3333, 0.2685], ["H", 0.6667, 0.6667, 0.2685], ["H", 0.8333, 0.0, 0.2685], ["H", 0.6667, 0.1667, 0.2685], ["H", 0.8333, 0.5, 0.2685], ["H", 0.0, 0.8333, 0.2685], ["H", 0.0, 0.3333, 0.2685], ["O", 0.8532, 0.9656, 0.7163], ["O", 0.5022, 0.8258, 0.7124], ["O", 0.3329, 0.1449, 0.964], ["O", 0.4476, 0.9632, 0.6632], ["O", 0.0585, 0.3052, 0.827], ["O", 0.2123, 0.1459, 0.9121], ["Be", 0.4002, 0.7128, 0.833], ["Ti", 0.843, 0.2165, 0.9183], ["O", 0.6332, 0.8387, 0.9625], ["Be", 0.5383, 0.2176, 0.8677], ["Be", 0.4903, 0.509, 0.8246], ["O", 0.9117, 0.89, 0.7708], ["Be", 0.6533, 0.7559, 0.8492], ["O", 0.368, 0.0442, 0.7136], ["O", 0.6837, 0.3107, 0.8485], ["O", 0.0481, 0.5198, 0.6641], ["Be", 0.3855, 0.0569, 0.6786], ["O", 0.6466, 0.8761, 0.8715], ["O", 0.2074, 0.0279, 0.7576], ["O", 0.0232, 0.987, 0.9631], ["Be", 0.9251, 0.1725, 0.8448], ["O", 0.2465, 0.8863, 0.8133], ["O", 0.5287, 0.1616, 0.7645], ["Be", 0.6668, 0.9378, 0.8051], ["O", 0.6568, 0.1183, 0.7128], ["O", 0.7827, 0.74, 0.8646], ["O", 0.0408, 0.8724, 0.916], ["O", 0.0135, 0.0931, 0.8588], ["O", 0.4674, 0.7195, 0.9199], ["Be", 0.047, 0.4048, 0.8033], ["O", 0.1574, 0.8138, 0.9635], ["Ti", 0.7923, 0.4758, 0.8315], ["O", 0.8378, 0.1861, 0.9601], ["O", 0.3385, 0.1577, 0.663], ["O", 0.2927, 0.7693, 0.8589], ["Be", 0.4031, 0.743, 0.7418], ["Ti", 0.1841, 0.8035, 0.8853], ["Ti", 0.0829, 0.3065, 0.7367], ["O", 0.079, 0.6371, 0.9106], ["O", 0.8551, 0.688, 0.6631], ["O", 0.6647, 0.843, 0.6606], ["Be", 0.3891, 0.9177, 0.8353], ["O", 0.3811, 0.864, 0.7557], ["Be", 0.3654, 0.2829, 0.8936], ["Be", 0.8591, 0.995, 0.7537], ["O", 0.6948, 0.5398, 0.9143], ["O", 0.6953, 0.9775, 0.7663], ["O", 0.0129, 0.1412, 0.7606], ["Be", 0.998, 0.8248, 0.6738], ["O", 0.0496, 0.8726, 0.709], ["Ti", 0.3016, 0.3317, 0.6894], ["O", 0.1709, 0.3505, 0.6597], ["Be", 0.0139, 0.0138, 0.7001], ["O", 0.9387, 0.7173, 0.8165], ["Be", 0.7622, 0.6188, 0.8856], ["Be", 0.2948, 0.5223, 0.7855], ["O", 0.3256, 0.2742, 0.8577], ["Be", 0.4671, 0.8134, 0.9546], ["Ti", 0.5256, 0.5445, 0.7424], ["Be", 0.6891, 0.5466, 0.9494], ["O", 0.4658, 0.9531, 0.9633], ["O", 0.841, 0.192, 0.8733], ["Be", 0.0708, 0.0355, 0.7757], ["O", 0.2628, 0.6294, 0.8071], ["Be", 0.9252, 0.5216, 0.8988], ["O", 0.6946, 0.3233, 0.6646], ["Ti", 0.6767, 0.8351, 0.7003], ["O", 0.1356, 0.8111, 0.6589], ["Be", 0.1788, 0.2746, 0.9283], ["Ti", 0.1287, 0.6933, 0.801], ["Ti", 0.382, 0.5377, 0.9396], ["Ti", 0.017, 0.04, 0.8966], ["Be", 0.6526, 0.3692, 0.9188], ["O", 0.8283, 0.6929, 0.9626], ["O", 0.2468, 0.4551, 0.7087], ["O", 0.4136, 0.6187, 0.7582], ["Ti", 0.1807, 0.8559, 0.733], ["O", 0.4841, 0.0602, 0.856], ["O", 0.4547, 0.4559, 0.6629], ["O", 0.8833, 0.5829, 0.8695], ["O", 0.2313, 0.7482, 0.7045], ["Ti", 0.2051, 0.2531, 0.8284], ["O", 0.9433, 0.3242, 0.7183], ["Be", 0.1581, 0.9527, 0.827], ["O", 0.0016, 0.9765, 0.6629], ["O", 0.1314, 0.4221, 0.771], ["Ti", 0.6589, 0.0488, 0.8579], ["O", 0.3261, 0.6608, 0.6622], ["O", 0.8134, 0.3718, 0.9118], ["O", 0.327, 0.4055, 0.9104], ["O", 0.6191, 0.6514, 0.7103], ["O", 0.2078, 0.3576, 0.9612], ["O", 0.0138, 0.52, 0.9635], ["O", 0.6638, 0.3842, 0.9598], ["O", 0.3327, 0.6612, 0.9659], ["Ti", 0.22, 0.9952, 0.9377], ["Ti", 0.3837, 0.1642, 0.7443], ["Be", 0.9202, 0.8482, 0.9424], ["O", 0.1454, 0.0745, 0.8094], ["Be", 0.1308, 0.683, 0.6765], ["O", 0.8369, 0.9068, 0.9185], ["O", 0.8378, 0.1644, 0.6619], ["O", 0.4869, 0.6321, 0.842], ["O", 0.0934, 0.8815, 0.8591], ["O", 0.3116, 0.9424, 0.9098], ["Be", 0.9296, 0.7557, 0.8523], ["Be", 0.3867, 0.8054, 0.6853], ["Be", 0.0913, 0.6589, 0.9464], ["O", 0.9645, 0.4911, 0.8099], ["O", 0.775, 0.0803, 0.8243], ["O", 0.3469, 0.4157, 0.8035], ["O", 0.4218, 0.3461, 0.7284], ["O", 0.6755, 0.5911, 0.7654], ["O", 0.6598, 0.0489, 0.9124], ["O", 0.6506, 0.5197, 0.8214], ["Be", 0.1958, 0.4963, 0.6762], ["O", 0.5081, 0.883, 0.8215], ["O", 0.7095, 0.8142, 0.8133], ["Ti", 0.7962, 0.7323, 0.794], ["O", 0.1408, 0.1772, 0.7077], ["Ti", 0.6549, 0.8774, 0.9142], ["Ti", 0.5626, 0.0183, 0.7484], ["Ti", 0.7911, 0.256, 0.6902], ["O", 0.0194, 0.207, 0.915], ["O", 0.0897, 0.715, 0.7619], ["O", 0.5213, 0.5259, 0.963], ["O", 0.5115, 0.2757, 0.8977]]}, "definitions": "The barrier for holes is the channel's valence edge less the insulator's, and that for electrons is the insulator's conduction edge less the channel's. By our own rule, the glass's valence edge passes over one filled level for every 20 anions, which in oxides usually puts it 0.2 to 0.7 eV under the highest, and with nitrogen can put it further. Its conduction edge passes over up to as many empty levels that are spread over fewer than ten atoms.", "run_times": ["r²SCAN and HSE06 on the channel's crystal (8 atoms): 8 s on 16 vCPUs (Intel Xeon).", "melt, quench and vibrations of the glass with PET-MAD, 6 runs (120 atoms): 2,439 to 3,404 s each on 4 vCPUs (AMD EPYC).", "r²SCAN relaxation of the glass in the DFT code, 6 runs (120 atoms): 126 to 853 s each on 16 vCPUs (AMD EPYC, Intel Xeon).", "levels of the glass in the DFT code, once with HSE06 and twice with dielectric-dependent PBE0, 6 runs (120 atoms): 189 to 798 s each on 16 vCPUs (AMD EPYC, Intel Xeon).", "melt and quench of the insulator on the channel with PET-MAD, 10 runs (295 atoms): 785 to 1,847 s each on 16 vCPUs (AMD EPYC, Intel Xeon).", "r²SCAN relaxation of the stack in the DFT code, 10 runs (391 atoms): 169 to 336 s each on 16 vCPUs (AMD EPYC, Intel Xeon)."]}